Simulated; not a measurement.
{"material": "amorphous In₁₁Se₈₉", "family": "infrared chalcogenide glasses", "design": {"base": "Se", "second": "In", "second_percent": 11, "third": null, "third_percent": 0, "fourth": null, "fourth_percent": 0}, "nominal_atomic_percent": {"In": 11.0, "Se": 89.0}, "method": "One cell of this glass, which learned potentials quenched from the melt and DFT then relaxed. One cell's values scatter about the glass's. The melts were cooled under a load, which was chosen to bring six trial glasses near their measured densities. So fast a quench leaves more disorder than a real glass has, and the composition may really crystallise or unmix. VASP then calculated the cells in r²SCAN+rVV10 at one k-point, without spin. A cell counts as relaxed if no force is over 0.15 eV/Å. A learned potential proposes how the ions follow a strain or a field, and directions in which it slides are pinned. That can leave one cell's modulus a fifth too high. The moduli are Voigt's averages, an upper bound. Neighbours are counted within 0.4 Å of the sum of their covalent radii but not across four-membered rings, and their means are over the atoms. The mean bond length averages each kind of bond's median. The formation energy is from the elements' crystals and molecules, whose runs had their own cutoff and k-meshes, with no correction. The electrons' responses are plain r²SCAN's. The spectrum is of independent electrons on a finer mesh, with the empty bands raised by HSE06's shift. Tauc's line is fitted where α is 100,000 to 400,000 per cm. The index is at 1550 nm, from that spectrum alone. The index leaves out the defects' absorption, below the Tauc gap or under 0.25 eV in r²SCAN. A nearly gapless cell's index can be a fifth from the others'.", "check_against_measurements": {"summary": "Against measurements on chalcogenide films and glasses, this method's mean error, and its root-mean-square error in a change, were: density 3% low and 4% (32 cases, and 1 with no value); Young's modulus 14% low and 20% (32 cases); index 7% high and 11% (18 cases); dielectric constant κ 4% high and 24% (8 cases, and 2 with no value); Tauc gap 22% low and 29% (27 cases). Over amorphous materials of all sorts, they were 1% high and 2% for 50 bond lengths, and 1% high and 13% for 53 coordination numbers. Between like materials the Tauc gap did no better than predicting no change. There were too few cases to judge dielectric constant κ. No formation energy or thermal conductivity was compared.", "properties": {"density": {"bar": "met", "least_change_taken_as_resolved": "10%"}, "Young's modulus": {"bar": "missed, with an error in a change of 20%, against a bar of 13% and 44% for predicting no change", "least_change_taken_as_resolved": "22%"}, "refractive index": {"bar": "missed, with an error in a change of 11%, against a bar of 3.5% and 22% for predicting no change", "least_change_taken_as_resolved": "13%"}, "mean bond length": {"bar": "missed, with an error in a change of 2.7% among films, against a bar of 2% and 22% for predicting no change", "least_change_taken_as_resolved": "4%"}, "mean coordination number": {"bar": "missed, with an error in a change of 13% (15% among films), against a bar of 10% and 69% for predicting no change", "least_change_taken_as_resolved": "17%"}}, "failed": {"Tauc gap, between like materials": "an error in a change of 29%, against a bar of 9% and 24% for predicting no change"}}, "atoms_in_the_cell": {"In": 10, "Se": 87}, "density_g_per_cm3": 4.579, "youngs_modulus_gpa": 14.833, "mean_coordination": 2.392, "mean_bond_length_angstrom": 2.481, "formation_energy_ev_per_atom": -0.057, "bulk_modulus_gpa": 13.667, "shear_modulus_gpa": 5.622, "failures": [], "structure_from_the_learned_potential": {"cubic_cell_side_angstrom": 14.187, "positions_angstrom": {"In": [[11.18, 13.384, 0.618], [12.35, 14.106, 4.464], [4.513, 13.445, 13.647], [12.917, 2.831, 12.532], [3.265, 2.708, 12.994], [3.695, 0.598, 10.16], [5.266, 2.812, 4.261], [1.01, 0.107, 1.153], [6.578, 1.566, 12.075], [0.389, 3.277, 3.023]], "Se": [[13.951, 3.411, 7.17], [7.43, 6.609, 12.83], [7.273, 10.653, 5.943], [0.926, 9.976, 5.91], [6.682, 8.785, 13.434], [12.983, 12.733, 6.65], [6.019, 11.641, 0.634], [7.342, 11.71, 3.902], [7.886, 3.0, 4.409], [5.05, 5.688, 8.942], [12.737, 1.286, 0.412], [2.049, 4.712, 4.481], [12.918, 8.949, 0.235], [5.185, 6.572, 5.599], [8.75, 10.38, 9.103], [2.701, 1.524, 5.836], [12.676, 3.762, 5.198], [9.257, 8.757, 10.733], [9.263, 13.92, 6.049], [11.306, 7.863, 9.96], [4.064, 5.359, 13.187], [11.64, 2.415, 10.289], [12.571, 6.375, 2.964], [3.265, 13.146, 8.189], [14.006, 0.271, 9.878], [1.563, 10.377, 9.306], [1.981, 10.848, 0.661], [8.087, 11.826, 13.757], [12.358, 0.192, 8.205], [5.27, 7.708, 7.794], [10.102, 9.219, 2.118], [11.154, 4.749, 13.004], [12.955, 9.042, 11.09], [5.138, 8.344, 4.146], [8.326, 6.096, 3.473], [8.048, 8.209, 2.449], [11.138, 12.653, 10.938], [2.136, 2.44, 1.206], [1.381, 1.998, 9.428], [10.746, 7.751, 5.833], [4.541, 2.687, 6.782], [1.721, 6.875, 9.282], [8.606, 14.077, 0.211], [8.663, 7.537, 6.824], [14.034, 6.928, 7.921], [2.903, 5.045, 8.248], [4.977, 10.564, 6.517], [9.685, 4.101, 7.533], [11.016, 12.49, 3.005], [7.629, 2.856, 7.492], [14.142, 7.737, 2.009], [4.859, 2.936, 10.682], [5.001, 11.619, 8.617], [9.074, 1.565, 12.591], [10.895, 7.91, 0.252], [8.901, 12.426, 10.269], [3.834, 13.765, 5.238], [4.009, 4.818, 3.192], [5.377, 1.675, 0.208], [6.292, 5.218, 0.134], [12.922, 4.932, 8.611], [0.495, 0.69, 3.727], [8.304, 0.673, 8.002], [11.411, 10.024, 6.434], [12.545, 4.35, 1.76], [2.899, 8.335, 3.322], [0.793, 6.078, 12.87], [5.642, 9.369, 11.423], [8.507, 2.734, 2.153], [3.441, 8.645, 11.824], [11.195, 11.509, 12.988], [1.662, 7.846, 5.227], [2.221, 10.609, 11.606], [4.811, 0.403, 3.216], [9.015, 6.022, 8.653], [0.086, 12.108, 0.067], [2.282, 6.076, 0.477], [13.027, 10.185, 4.784], [13.506, 10.828, 9.643], [8.829, 4.971, 1.421], [2.323, 0.181, 12.419], [5.789, 13.401, 11.223], [0.996, 3.937, 11.726], [3.156, 12.578, 1.797], [11.044, 2.032, 5.277], [7.473, 14.014, 4.445], [9.965, 3.86, 11.161]]}}, "structure_relaxed_by_dft": {"cubic_cell_side_angstrom": 14.273, "positions_angstrom": {"In": [[11.277, 13.417, 0.62], [12.343, 14.238, 4.488], [4.351, 13.318, 13.668], [12.985, 2.925, 12.567], [3.259, 2.63, 13.06], [3.606, 0.441, 10.221], [5.164, 2.744, 4.464], [0.946, 0.149, 1.112], [6.534, 1.365, 12.131], [0.453, 3.234, 3.071]], "Se": [[13.996, 3.478, 6.999], [7.496, 6.494, 12.811], [7.434, 10.472, 5.87], [0.988, 9.957, 6.018], [7.018, 8.773, 13.24], [13.099, 12.996, 6.738], [6.027, 11.764, 0.735], [7.555, 11.784, 3.971], [7.756, 2.979, 4.475], [5.012, 5.712, 8.948], [12.776, 1.3, 0.324], [2.09, 4.617, 4.591], [13.052, 8.691, 14.199], [5.236, 6.624, 5.697], [8.958, 10.354, 9.117], [2.554, 1.173, 6.189], [12.655, 3.83, 5.076], [9.703, 8.848, 10.786], [9.246, 14.003, 6.304], [11.751, 8.155, 9.828], [4.064, 5.366, 13.28], [11.606, 2.566, 10.334], [12.682, 6.309, 2.806], [3.337, 13.028, 8.004], [13.981, 0.384, 9.959], [1.981, 11.057, 9.871], [1.515, 10.842, 1.102], [8.081, 12.106, 13.954], [12.335, 0.329, 8.27], [5.292, 7.773, 7.873], [10.113, 9.476, 1.898], [11.2, 4.817, 13.098], [13.395, 9.283, 11.041], [5.162, 8.321, 4.144], [8.528, 6.554, 3.518], [8.054, 8.445, 2.168], [11.13, 12.758, 10.983], [2.207, 2.416, 1.23], [1.424, 1.89, 9.33], [10.864, 7.973, 5.936], [4.408, 2.381, 6.963], [1.627, 7.049, 9.308], [8.654, 0.067, 0.411], [8.836, 7.628, 7.008], [14.079, 7.009, 7.874], [2.795, 5.187, 8.351], [5.132, 10.46, 6.358], [9.754, 4.143, 7.588], [11.051, 12.563, 3.033], [7.684, 2.93, 7.566], [14.244, 7.708, 1.905], [4.828, 2.796, 10.734], [5.302, 11.82, 8.338], [9.046, 1.479, 12.759], [10.933, 7.953, 0.185], [8.917, 12.41, 10.293], [3.615, 13.601, 5.097], [4.039, 4.743, 3.266], [5.317, 1.442, 0.173], [6.189, 5.306, 0.076], [13.038, 4.944, 8.531], [0.444, 0.632, 3.71], [8.289, 0.75, 8.2], [11.611, 10.231, 6.568], [12.794, 4.271, 1.607], [2.898, 8.278, 3.296], [0.998, 6.122, 12.708], [5.842, 9.351, 11.299], [7.835, 3.191, 2.101], [3.667, 8.65, 11.826], [11.123, 11.592, 13.025], [1.632, 7.837, 5.194], [2.464, 10.595, 12.241], [4.682, 0.384, 3.278], [9.246, 6.076, 8.811], [14.165, 12.226, 0.112], [2.171, 6.195, 0.437], [13.206, 10.371, 4.881], [13.938, 11.385, 10.047], [9.405, 4.958, 2.057], [2.174, 0.115, 12.469], [5.674, 13.293, 11.24], [1.033, 3.889, 11.728], [3.01, 12.501, 1.82], [11.038, 2.127, 5.158], [7.403, 14.005, 4.774], [9.987, 4.004, 11.253]]}}, "run_times": ["melt and quench on a learned NEP in LAMMPS, and an anneal on PET-MAD-S 1.6, 6 runs (97 to 104 atoms): 1,015 to 1,123 s each on 4 vCPUs (AMD EPYC).", "r²SCAN+rVV10 relaxation in VASP, 6 runs (97 to 104 atoms): 971 to 2,190 s each on 16 vCPUs (AMD EPYC, Intel Xeon).", "r²SCAN response to a field in VASP, with no result, 2 runs: 74 to 134 s each on 16 vCPUs (AMD EPYC, Intel Xeon).", "r²SCAN+rVV10 elastic constants in VASP, with no result: 341 s on 16 vCPUs (AMD EPYC).", "HSE06 levels in VASP, 4 runs (97 to 104 atoms): 189 to 237 s each on 16 vCPUs (AMD EPYC, Intel Xeon).", "r²SCAN optical spectrum in VASP, 4 runs (97 to 104 atoms): 436 to 1,015 s each on 16 vCPUs (AMD EPYC).", "r²SCAN response to a field in VASP, 2 runs (98 to 103 atoms): 1,283 to 1,365 s each on 16 vCPUs (Intel Xeon).", "r²SCAN+rVV10 force constants in VASP, 2 runs (98 to 103 atoms): 566 to 1,127 s each on 16 vCPUs (AMD EPYC, Intel Xeon).", "r²SCAN+rVV10 elastic constants in VASP, 5 runs (97 to 103 atoms): 998 to 1,282 s each on 16 vCPUs (AMD EPYC, Intel Xeon)."]}